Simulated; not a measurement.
{"series": "Guests making the same hops into vacancies of amorphous Pd₇₈Cu₆Si₁₆, in which only the guest changes", "guest": "Au", "host": "amorphous Pd₇₈Cu₆Si₁₆", "what": "One Au atom on a site of Pd, hopping into a vacancy of that site's element beside it. A real glass needn't diffuse by vacancies, which can close up, above all when it's warm.", "method": "Plane-wave PAW DFT in our DFT code, in neutral cells at the host's own lattice, with a Gaussian smearing of 0.1 eV and no vibrational terms. r²SCAN relaxed the atoms to about 0.025 eV/Å, and ran climbing-image elastic bands to 0.06, at the one k-point (¼, ¼, ¼) and without the program's default test that a top has only one unstable direction. Its energies are single points with a search for lower electronic states, on a shifted 2×2×2 mesh, with a smooth cutoff centred on 510 eV, and are extrapolated to no smearing. PBEsol and RPBE have the same structures, scaled to the host's volume in that functional, with no relaxation or search of their own, so a very low barrier can come out negative. They start from r²SCAN's state, or for a foreign guest from V to Ni afresh, with a moment on it.", "search": "The learned potential PET-MAD-S 1.6 tried 24 random vacancies, each with up to three of its nearest like atoms. 19 stayed open at both ends of a hop with a barrier, and each took its easiest such hop. r²SCAN ran 12 of them for the host's own atom, and these are among those that it confirmed. So they aren't a fair sample of all its sites, and probably favour that atom over a guest. A guest starts from that atom's band. The potential also relaxed three bowed paths for it, and r²SCAN ran the lowest that went another way, if that was about as low. Other neighbours' hops, and the vacancy's way back round the guest, weren't tried.", "definitions": "The substitution energy is that of exchanging a host atom for the guest, with both elements as reservoirs. It and the binding count from any lower state to which the host relaxed once its atom was put back (host_settled_by_eV). A vacancy's formation energy is against its own element too. The binding is positive where the guest makes the vacancy cheaper to form. The barrier is the path's top over its start. The activation over the host's own atom is the guest's barrier, less that atom's on the same hop and less the binding. An element's reference is its crystal, relaxed in each functional: face-centred cubic Au; face-centred cubic Pd (μB an atom: 0.4 in r²SCAN, 0.2 in PBEsol, 0.4 in RPBE, though the real metal is no magnet). A rate is (kT/h) exp(−barrier/kT), with that prefactor assumed, for a guest that is already at the start. It ignores the hop back, and so is no rate of diffusion. Neighbours lie within 0.45 Å of the sum of the two covalent radii. Charges and volumes are Bader's, and are null where the program warned of unstable basins at or beside the guest, and for Be, whose charges proved erratic. Moments are Hirshfeld's, and in a host that is otherwise no magnet a small one on the cell alone may be an artefact. atoms_near lists those within 3.6 Å of the guest, by their x, y and z from it in Å. band is at the one k-point, and gives each image's distance of the guest from its start in Å, and its energy in eV. Of the other bands, an unfinished one was usually stopped as too high, so its top is no saddle, and one to no well ends under 0.05 eV below its top. band's_warnings are the program's own codes. estimated_change_at_a_relaxed_volume_eV comes from the pressures and the bulk modulus, and isn't included in any value.", "lab_check": "This missed its check. In 16 cases in Pd–Cu–Si and Fe–Ni–B glasses, changes between guests in the main method's mean activation over the host's own atom were set against those in measured activation energies of diffusion (as tabulated by Faupel et al., Rev. Mod. Phys., 2003). They were off by a mean of 0.92 eV, or 105% of their measured size, and 20 of the 45 over 0.3 eV had the right sign. No barrier, binding, substitution energy or vacancy's energy was checked by itself.", "known_errors": "Sites differ, and one guest's barriers in one host scatter by a median 60% of their mean. A missed path leaves a barrier too high. Twice as many bowed paths from another seed moved 48 barriers by a mean of 0.000 eV (0.0% of their mean size). Going from the one k-point to the mesh moved 1309 barriers of voids and vacancies by a mean of 0.05 eV (5% of their mean size), and a 3×3×3 mesh then moved 16 voids' barriers by a mean of 0.02 eV (1% of their mean size). VASP's r²SCAN, on the same structures, differed from 23 barriers by a mean of 0.005 eV (0.5% of their mean size). The test of a top's order left 13 voids' barriers unchanged, 12 of them in metallic glasses. Three more, in trial cells of nitrides, gave no comparison, as the repeat found a lower start. No larger cell was tried.", "the_host": {"cells": "3 periodic cells with no surface, chosen from four or five for a low energy and no strong Bragg peak, though so small a cell can be partly ordered or demixed. Learned potentials quenched them from the melt (NEP89, under 1 GPa, at about 2 and 30 K/ps). The learned PET-MAD-S 1.6 annealed each briefly and kept whichever of 480 or more local disturbances, swaps of unlike atoms among them, lowered it, and r²SCAN relaxed it to about zero stress. Such a glass can still settle further, and a deposited film can be more porous, less pure or crystalline.", "atoms_in_a_cell": {"Cu": 6, "Pd": 78, "Si": 16}, "in_r²SCAN_without_spin": {"density_g_cm3": 10.33, "one_cell's_rough_bulk_modulus_GPa": 170, "states_at_the_Fermi_level_per_eV_and_atom": 0.42, "mean_Bader_charges_e": {"Cu": 0.23, "Pd": -0.25, "Si": 1.13}}}, "over_the_hops": {"on_Pd_sites": {"substitution_energy_eV": {"count": 4, "r²SCAN's_range": [0.13, 0.44], "r²SCAN's_standard_error": 0.07, "methods'_agreement_beyond_0.05_eV": {"on_each_member's_sign": {"agree": 4, "disagree": 0}, "on_each_pair's_order": {"agree": 5, "disagree": 0, "too_close_to_tell": 1}}}, "binding_to_the_vacancy_eV": {"count": 4, "mean": {"r²SCAN": 0.09, "PBEsol": 0.1, "RPBE": 0.09}, "r²SCAN's_range": [0.05, 0.19], "r²SCAN's_standard_error": 0.03, "methods'_agreement_beyond_0.05_eV": {"on_each_member's_sign": {"agree": 2, "disagree": 0, "too_close_to_tell": 2}, "on_each_pair's_order": {"agree": 3, "disagree": 0, "too_close_to_tell": 3}}}, "barrier_eV": {"count": 4, "mean": {"r²SCAN": 0.25, "PBEsol": 0.28, "RPBE": 0.21}, "r²SCAN's_range": [0.12, 0.49], "r²SCAN's_standard_error": 0.08, "methods'_agreement_beyond_0.05_eV": {"on_each_member's_sign": {"agree": 4, "disagree": 0}, "on_each_pair's_order": {"agree": 4, "disagree": 0, "too_close_to_tell": 2}}}, "activation_over_the_host's_own_atom_eV": {"count": 4, "mean": {"r²SCAN": -0.17, "PBEsol": -0.19, "RPBE": -0.16}, "r²SCAN's_range": [-0.35, 0.05], "r²SCAN's_standard_error": 0.08, "methods'_agreement_beyond_0.05_eV": {"on_each_member's_sign": {"agree": 3, "disagree": 0, "too_close_to_tell": 1}, "on_each_pair's_order": {"agree": 5, "disagree": 0, "too_close_to_tell": 1}}}}}, "hops": [{"hop": 1, "cell": 1, "between_sites_of": "Pd", "barrier_eV": {"r²SCAN": 0.15, "PBEsol": 0.23, "RPBE": 0.13}, "end_over_start_eV": {"r²SCAN": -0.15, "PBEsol": -0.03, "RPBE": -0.14}, "binding_to_the_vacancy_eV": {"r²SCAN": 0.05, "PBEsol": 0.06, "RPBE": 0.05}, "activation_over_the_host's_own_atom_eV": {"r²SCAN": -0.16, "PBEsol": -0.2, "RPBE": -0.14}, "barrier_of_the_host's_own_atom_eV": {"r²SCAN": 0.26, "PBEsol": 0.37, "RPBE": 0.22}, "vacancy's_formation_energy_with_no_guest_eV": {"r²SCAN": 0.85, "PBEsol": 0.96, "RPBE": 0.75}, "log10_of_the_hop's_rate_per_s": {"100 °C": {"r²SCAN": 10.9, "PBEsol": 9.8, "RPBE": 11.2, "spread": 1.4}, "400 °C": {"r²SCAN": 12.0, "PBEsol": 11.4, "RPBE": 12.2, "spread": 0.8}}, "in_r²SCAN": {"with_no_vacancy": {"distance_from_the_site_Å": 0.0, "neighbours": {"Pd": {"count": 9, "shortest_Å": 2.7, "mean_Å": 2.79}, "Si": {"count": 2, "shortest_Å": 2.51, "mean_Å": 2.59}}, "charge_e": -0.3, "volume_Å³": 17.6, "moment_μB": 0.0}, "at_the_start": {"neighbours": {"Pd": {"count": 9, "shortest_Å": 2.68, "mean_Å": 2.85}, "Si": {"count": 2, "shortest_Å": 2.54, "mean_Å": 2.61}}, "charge_e": -0.3, "volume_Å³": 18.9, "moment_μB": 0.0, "atoms_near": "Si 0.13 1.51 2.03; Si -1.05 0.28 -2.45; Pd -2.26 -1.43 0.14; Pd 2.53 -0.89 -0.33; Pd 1.89 1.99 0.18; Pd -2.09 0.85 1.65; Pd 0.39 -2.73 -0.48; Pd -1.68 2.08 -1.08; Pd 0.96 -1.07 -2.60; Pd 0.82 1.68 -2.35; Pd 2.10 0.14 2.23; Pd 1.35 -2.41 2.11"}, "at_the_top": {"neighbours": {"Pd": {"count": 8, "shortest_Å": 2.61, "mean_Å": 2.8}, "Si": {"count": 2, "shortest_Å": 2.44, "mean_Å": 2.67}}, "charge_e": -0.34, "volume_Å³": 19.1, "moment_μB": 0.0, "atoms_near": "Si 0.01 1.90 1.52; Pd -2.32 -0.91 -0.78; Pd 2.45 -0.53 -0.97; Pd -2.24 1.21 1.05; Pd 0.40 -2.49 -1.11; Pd 2.13 0.51 1.72; Pd 1.63 2.22 -0.40; Pd 1.34 -2.02 1.50; Si -1.12 0.34 -2.65; Pd -1.30 -2.77 0.87; Pd -1.83 2.32 -1.68; Pd 0.89 -0.81 -3.23; Pd 0.60 1.93 -2.95"}, "moving_most_across_the_top": "the guest", "at_the_end": {"neighbours": {"Pd": {"count": 9, "shortest_Å": 2.64, "mean_Å": 2.78}, "Si": {"count": 1, "shortest_Å": 2.44, "mean_Å": 2.44}}, "charge_e": -0.39, "volume_Å³": 18.7, "moment_μB": 0.0}, "jump_Å": 2.34, "neighbours_left_behind": 7, "other_atoms_that_moved_over_1_Å": [], "band": [[0.0, 0.0], [0.3, 0.06], [0.7, 0.1], [1.1, 0.08], [1.6, 0.06], [2.1, -0.12], [2.3, -0.19]], "moved_with_spin": false, "rise_in_the_cell's_pressure_from_start_to_top_GPa": 0.14, "estimated_change_at_a_relaxed_volume_eV": {"barrier": 0.01}}}, {"hop": 2, "cell": 1, "between_sites_of": "Pd", "barrier_eV": {"r²SCAN": 0.23, "RPBE": 0.18}, "end_over_start_eV": {"r²SCAN": -0.33, "PBEsol": -0.36}, "substitution_energy_eV": {"r²SCAN": 0.44, "PBEsol": 0.41, "RPBE": 0.42}, "binding_to_the_vacancy_eV": {"r²SCAN": 0.19, "PBEsol": 0.18, "RPBE": 0.19}, "activation_over_the_host's_own_atom_eV": {"r²SCAN": -0.21, "PBEsol": -0.19, "RPBE": -0.19}, "barrier_of_the_host's_own_atom_eV": {"r²SCAN": 0.25, "PBEsol": 0.32, "RPBE": 0.18}, "vacancy's_formation_energy_with_no_guest_eV": {"r²SCAN": 1.24, "PBEsol": 1.41, "RPBE": 1.12}, "log10_of_the_hop's_rate_per_s": {"100 °C": {"r²SCAN": 9.8, "PBEsol": 8.7, "RPBE": 10.5, "spread": 1.8}, "400 °C": {"r²SCAN": 11.4, "PBEsol": 10.8, "RPBE": 11.8, "spread": 1.0}}, "in_r²SCAN": {"with_no_vacancy": {"distance_from_the_site_Å": 0.1, "neighbours": {"Pd": {"count": 9, "shortest_Å": 2.67, "mean_Å": 2.81}, "Si": {"count": 3, "shortest_Å": 2.67, "mean_Å": 2.79}}, "charge_e": -0.25, "volume_Å³": 17.3, "moment_μB": 0.0}, "at_the_start": {"neighbours": {"Pd": {"count": 8, "shortest_Å": 2.66, "mean_Å": 2.77}, "Si": {"count": 2, "shortest_Å": 2.74, "mean_Å": 2.78}}, "charge_e": -0.21, "volume_Å³": 18.6, "moment_μB": 0.0, "atoms_near": "Pd -2.49 -0.87 -0.38; Pd 2.25 1.50 -0.14; Pd 2.01 -0.81 -1.65; Si 2.52 -0.85 0.66; Pd -2.00 1.50 1.11; Pd -0.95 -1.58 2.03; Pd 1.28 0.09 2.47; Pd 0.33 1.74 -2.15; Si -1.86 0.91 -1.94; Pd -0.73 -1.31 -2.57; Si -0.02 2.21 2.28; Pd 0.46 3.49 0.32; Cu -1.60 -3.22 -0.03"}, "at_the_top": {"neighbours": {"Cu": {"count": 1, "shortest_Å": 2.68, "mean_Å": 2.68}, "Pd": {"count": 7, "shortest_Å": 2.63, "mean_Å": 2.81}, "Si": {"count": 1, "shortest_Å": 2.51, "mean_Å": 2.51}}, "charge_e": -0.29, "volume_Å³": 19.1, "moment_μB": 0.0, "atoms_near": "Si 2.39 0.35 0.67; Pd -1.41 -0.44 2.18; Pd 1.98 0.39 -1.74; Cu -1.76 -2.02 -0.02; Pd -2.65 0.37 -0.43; Pd -0.95 -0.10 -2.61; Pd 0.92 1.24 2.39; Pd 1.42 -1.51 2.00; Si 0.92 -1.66 -2.24; Pd 1.82 2.58 -0.06; Pd 2.55 -2.17 -0.56; Pd 0.09 2.70 -2.12; Pd -2.07 2.63 0.99"}, "moving_most_across_the_top": "the guest", "at_the_end": {"neighbours": {"Cu": {"count": 1, "shortest_Å": 2.67, "mean_Å": 2.67}, "Pd": {"count": 9, "shortest_Å": 2.7, "mean_Å": 2.85}, "Si": {"count": 2, "shortest_Å": 2.53, "mean_Å": 2.71}}, "charge_e": -0.27, "volume_Å³": 18.6, "moment_μB": 0.0}, "jump_Å": 2.4, "neighbours_left_behind": 5, "other_atoms_that_moved_over_1_Å": [], "band": [[0.0, 0.0], [0.2, 0.02], [0.6, 0.1], [1.2, 0.22], [1.6, 0.15], [2.1, -0.04], [2.3, -0.17], [2.4, -0.23]], "moved_with_spin": false, "rise_in_the_cell's_pressure_from_start_to_top_GPa": 0.14, "estimated_change_at_a_relaxed_volume_eV": {"barrier": 0.0}}}, {"hop": 3, "cell": 3, "between_sites_of": "Pd", "barrier_eV": {"r²SCAN": 0.12, "PBEsol": 0.11, "RPBE": 0.14}, "end_over_start_eV": {"r²SCAN": -0.27, "PBEsol": -0.42, "RPBE": -0.2}, "substitution_energy_eV": {"r²SCAN": 0.38, "PBEsol": 0.38, "RPBE": 0.37}, "binding_to_the_vacancy_eV": {"r²SCAN": 0.08, "PBEsol": 0.09, "RPBE": 0.07}, "activation_over_the_host's_own_atom_eV": {"r²SCAN": -0.35, "PBEsol": -0.35, "RPBE": -0.33}, "barrier_of_the_host's_own_atom_eV": {"r²SCAN": 0.39, "PBEsol": 0.37, "RPBE": 0.39}, "vacancy's_formation_energy_with_no_guest_eV": {"r²SCAN": 1.16, "PBEsol": 1.4, "RPBE": 1.01}, "log10_of_the_hop's_rate_per_s": {"100 °C": {"r²SCAN": 11.3, "PBEsol": 11.5, "RPBE": 11.1, "spread": 0.4}, "400 °C": {"r²SCAN": 12.3, "PBEsol": 12.3, "RPBE": 12.1, "spread": 0.2}}, "in_r²SCAN": {"with_no_vacancy": {"distance_from_the_site_Å": 0.0, "neighbours": {"Pd": {"count": 9, "shortest_Å": 2.73, "mean_Å": 2.89}, "Si": {"count": 2, "shortest_Å": 2.42, "mean_Å": 2.51}}, "charge_e": -0.42, "volume_Å³": 18.5, "moment_μB": 0.0}, "at_the_start": {"neighbours": {"Pd": {"count": 8, "shortest_Å": 2.68, "mean_Å": 2.92}, "Si": {"count": 2, "shortest_Å": 2.44, "mean_Å": 2.5}}, "charge_e": -0.4, "volume_Å³": 20.4, "moment_μB": 0.0, "atoms_near": "Si 2.08 0.51 1.18; Si -1.31 -2.19 0.11; Pd -1.56 2.13 -0.44; Pd 0.58 -2.21 -1.48; Pd 0.59 2.48 1.22; Pd -2.00 -0.72 1.99; Pd 1.01 2.30 -1.64; Pd 2.79 0.26 -1.16; Pd 0.24 -2.34 2.00; Pd -3.06 -0.28 -0.47; Pd 2.56 -1.90 0.36; Pd 0.34 0.66 3.27"}, "at_the_top": {"neighbours": {"Cu": {"count": 1, "shortest_Å": 2.77, "mean_Å": 2.77}, "Pd": {"count": 7, "shortest_Å": 2.73, "mean_Å": 2.85}, "Si": {"count": 2, "shortest_Å": 2.49, "mean_Å": 2.7}}, "charge_e": -0.3, "volume_Å³": 19.6, "moment_μB": 0.0, "atoms_near": "Si -0.85 -2.21 0.77; Pd -1.43 2.27 0.46; Pd 1.09 -2.44 -0.62; Pd 1.39 2.22 -0.82; Cu -1.90 1.10 -1.70; Pd 2.87 -0.10 -0.18; Pd -2.84 -0.38 0.27; Si 2.04 -0.08 2.07; Pd 0.74 1.96 2.07; Pd -1.70 -2.02 -1.55; Pd 0.33 1.30 -3.08; Pd -1.86 -1.16 2.63; Pd 0.73 -2.25 2.52; Pd 2.28 -0.59 -2.68"}, "moving_most_across_the_top": "the guest", "at_the_end": {"neighbours": {"Cu": {"count": 2, "shortest_Å": 2.67, "mean_Å": 2.73}, "Pd": {"count": 8, "shortest_Å": 2.71, "mean_Å": 2.82}}, "charge_e": -0.22, "volume_Å³": 19.4, "moment_μB": 0.0}, "jump_Å": 2.27, "neighbours_left_behind": 6, "other_atoms_that_moved_over_1_Å": [], "band": [[0.0, 0.0], [0.1, 0.09], [0.1, 0.18], [0.3, 0.23], [0.4, 0.24], [1.0], [1.6, 0.24], [1.9, 0.15], [2.1, -0.03], [2.2, -0.08], [2.3, -0.16]], "moved_with_spin": false, "rise_in_the_cell's_pressure_from_start_to_top_GPa": -0.18, "estimated_change_at_a_relaxed_volume_eV": {"barrier": 0.0}}}, {"hop": 4, "cell": 3, "between_sites_of": "Pd", "doubts": ["Some of these results are doubtful; see the notes after them."], "barrier_eV": {"r²SCAN": 0.49, "PBEsol": 0.49, "RPBE": 0.39}, "end_over_start_eV": {"r²SCAN": 0.49, "PBEsol": 0.46, "RPBE": 0.4}, "substitution_energy_eV": {"r²SCAN": 0.13, "PBEsol": 0.13, "RPBE": 0.15}, "binding_to_the_vacancy_eV": {"r²SCAN": 0.05, "PBEsol": 0.07, "RPBE": 0.05}, "activation_over_the_host's_own_atom_eV": {"r²SCAN": 0.05, "PBEsol": -0.01, "RPBE": 0.02}, "barrier_of_the_host's_own_atom_eV": {"r²SCAN": 0.4, "PBEsol": 0.43, "RPBE": 0.32}, "vacancy's_formation_energy_with_no_guest_eV": {"r²SCAN": 1.15, "PBEsol": 1.27, "RPBE": 1.01}, "log10_of_the_hop's_rate_per_s": {"100 °C": {"r²SCAN": 6.3, "PBEsol": 6.3, "RPBE": 7.6, "spread": 1.3}, "400 °C": {"r²SCAN": 9.5, "PBEsol": 9.5, "RPBE": 10.2, "spread": 0.7}}, "in_r²SCAN": {"with_no_vacancy": {"distance_from_the_site_Å": 0.1, "neighbours": {"Cu": {"count": 2, "shortest_Å": 2.55, "mean_Å": 2.66}, "Pd": {"count": 7, "shortest_Å": 2.72, "mean_Å": 2.86}, "Si": {"count": 1, "shortest_Å": 2.52, "mean_Å": 2.52}}, "charge_e": -0.35, "volume_Å³": 18.8, "moment_μB": 0.0}, "at_the_start": {"neighbours": {"Cu": {"count": 2, "shortest_Å": 2.66, "mean_Å": 2.87}, "Pd": {"count": 8, "shortest_Å": 2.74, "mean_Å": 2.92}, "Si": {"count": 1, "shortest_Å": 2.42, "mean_Å": 2.42}}, "charge_e": -0.43, "volume_Å³": 20.7, "moment_μB": 0.0, "atoms_near": "Si -1.56 1.17 -1.44; Cu 0.26 -1.62 -2.09; Pd 2.63 -0.65 0.46; Pd -2.28 -0.04 1.60; Pd -2.09 -1.90 -0.46; Pd -0.49 -2.28 1.80; Pd 1.17 2.45 -1.15; Pd 1.17 -0.25 2.72; Pd 1.84 1.95 1.45; Pd 2.25 0.15 -2.09; Cu 1.32 -2.78 -0.05; Pd -0.03 0.85 -3.29"}, "at_the_top": {"neighbours": {"Pd": {"count": 6, "shortest_Å": 2.66, "mean_Å": 2.87}, "Si": {"count": 2, "shortest_Å": 2.4, "mean_Å": 2.66}}, "charge_e": -0.39, "volume_Å³": 21.2, "moment_μB": 0.0, "atoms_near": "Si -1.01 -0.07 -2.18; Pd -1.94 -1.44 1.10; Pd 2.47 0.83 0.82; Pd 1.70 1.34 -1.78; Si -1.56 2.13 1.23; Pd 1.59 -1.35 2.04; Pd -0.85 0.53 2.85; Pd -2.44 1.64 -0.93; Pd 2.78 -1.81 -0.31; Si -0.55 -1.85 2.93; Si 1.80 3.05 0.03; Pd 0.52 2.87 2.11"}, "moving_most_across_the_top": "the guest", "at_the_end": {"neighbours": {"Pd": {"count": 6, "shortest_Å": 2.69, "mean_Å": 2.86}, "Si": {"count": 2, "shortest_Å": 2.44, "mean_Å": 2.54}}, "charge_e": -0.39, "volume_Å³": 20.8, "moment_μB": 0.0}, "jump_Å": 1.8, "neighbours_left_behind": 6, "other_atoms_that_moved_over_1_Å": [], "band": [[0.0, 0.0], [0.1, 0.02], [0.3, 0.09], [0.6, 0.27], [1.2, 0.53], [1.4, 0.56], [1.8, 0.54]], "moved_with_spin": false, "rise_in_the_cell's_pressure_from_start_to_top_GPa": 0.02, "estimated_change_at_a_relaxed_volume_eV": {"barrier": 0.0}}, "notes_on_the_results": {"doubts": ["The end lies under 0.05 eV below the top, on the band or in the single points, so the guest may fall straight back."]}}], "run_times": ["r²SCAN relaxations and elastic bands in our DFT code, for a hop into a vacancy, 6 runs (99 atoms): 22 to 35 s each on one H200.", "searches for lower electronic states, and single points in r²SCAN, PBEsol and RPBE, in our DFT code, 12 runs (99 to 100 atoms): 31 to 90 s each on one H200.", "a search for paths on the learned potential PET-MAD-S 1.6, 4 runs (99 atoms): 133 to 389 s each on 4 vCPUs (AMD EPYC, Intel Xeon).", "r²SCAN relaxations in our DFT code, of a guest on the host's site, 4 runs (100 atoms): 10 to 13 s each on one H200.", "r²SCAN relaxations and elastic bands in our DFT code, for a hop into a vacancy, 2 runs (99 atoms): 30 to 39 s each on one H100.", "r²SCAN relaxation of an element's crystal in our DFT code, 2 runs (1 atoms): 7 to 9 s each on 8 vCPUs (AMD EPYC).", "PBEsol relaxation of an element's crystal in our DFT code, 2 runs (1 atoms): 7 to 9 s each on 8 vCPUs (AMD EPYC).", "RPBE relaxation of an element's crystal in our DFT code, 2 runs (1 atoms): 7 to 8 s each on 8 vCPUs (AMD EPYC).", "searches for lower electronic states, and single points in r²SCAN, PBEsol and RPBE, in our DFT code, 3 runs (100 atoms): 29 to 38 s each on one H100."]}